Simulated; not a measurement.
{"title": "Zn dissolved in MoSi₂", "series": ["Guests in MoSi₂, between the sites", "Guests in MoSi₂, on the Mo site", "Guests in MoSi₂, on the Si site", "Zn in silicides, between the sites", "Zn in silicides, on a metal's site", "Zn in silicides, on a non-metal's site"], "method": "Plane-wave PAW DFT in our DFT code, in a neutral periodic cell of the ideal crystal, of fixed size, at 0 K, with no zero-point energy or spin–orbit coupling. The learned potential PET-OMat-S 1.0 proposed starting structures, and gives none of the values. r²SCAN relaxed them with quicker settings: a 2×2×2 k-mesh, a smearing of 0.2 eV, coarser grids, larger cores for a host's late metals, and plane waves that fade out around 390 eV. r²SCAN's energies are single points at those structures, on a 5×5×5 mesh (interpolated from a coarser one) with that cutoff at 450 eV and a search for lower electronic and magnetic states, and are extrapolated from a smearing of 0.1 eV to none. PBEsol, RPBE and optB86b-vdW gave single points on the coarse mesh, with spin only where r²SCAN has moments and with those structures stretched to each one's own lattice, and take r²SCAN's correction for the mesh.", "definitions": "A solution energy is that of putting one guest atom in the crystal, and is positive where that costs energy. The guest comes from hexagonal close-packed Zn. A removed host atom goes to a reservoir at either of two limits. Each is where the host meets that pure element (body-centred cubic Mo; diamond-cubic Si) or, if that comes first, where the other element's vacancies cost nothing. Each method has its own limits, which are named as in r²SCAN. These are outer bounds, which ignore antisites, the host's other compounds and any that the guest would form. A relaxation volume is by how much the defect would swell the crystal at a fixed shape (which the bulk modulus also assumes), from the cell's pressure. The strain energy is roughly what that swelling would take off the solution energy, and hasn't been taken off. A route's highest saddle includes the making of any vacancy, and so is its activation energy in equilibrium, along its easiest direction. Routes and sites that aren't listed aren't compared, and may be lower.", "known_errors": "These solution energies haven't been checked against measurements. Interstitials' barriers in compounds haven't been checked against measurements. In compounds, activation energies were on average 51% off the measured ones, and 9 of 10 were too high. That misses our mark for the values. In tests, a final mesh 1.6 times as dense moved 9 solution energies by 0.03 eV on average (0.9% of their size, and 0.06 eV at most). Cells of twice the size moved 15 solution energies by 0.05 eV on average (1.4% of their size, and 0.19 eV at most). VASP in our DFT code's place moved 9 solution energies by 0.01 eV on average (0.3% of their size, and 0.03 eV at most).", "doubts": ["Some of these results are doubtful; see the notes after them."], "host": {"name": "MoSi₂", "structure": "tetragonal MoSi₂ type", "space_group": "I4/mmm (139)", "r²SCAN lattice constants, Å": [3.202, 3.202, 7.819], "r²SCAN bulk modulus, GPa": 219, "supercell": "192 sites, at least 15.01 Å from their images", "formation energy, eV per atom": {"r²SCAN": -0.47, "PBEsol": -0.6, "RPBE": -0.46, "optB86b-vdW": -0.46}, "r²SCAN mean Bader charges, e": {"Mo": 0.15, "Si": -0.08}, "r²SCAN chemical potentials, in eV from the pure elements'": {"Mo-rich": {"Mo": 0.0, "Si": -0.71}, "Si-rich": {"Mo": -1.41, "Si": 0.0}}}, "sites": {"on the Mo site": {"solution energy, eV": {"against pure Mo": {"r²SCAN": 4.15, "PBEsol": 3.85, "RPBE": 3.77, "optB86b-vdW": 3.76}, "Mo-rich": {"r²SCAN": 4.15, "PBEsol": 3.85, "RPBE": 3.77, "optB86b-vdW": 3.76}, "Si-rich": {"r²SCAN": 2.74, "PBEsol": 2.05, "RPBE": 2.39, "optB86b-vdW": 2.39}}, "agreement": "r²SCAN, PBEsol, RPBE and optB86b-vdW put its value against pure Mo from 3.76 to 4.15 eV, a spread of 9% of r²SCAN's value.", "in r²SCAN": {"guest's nearest atoms' distances, Å": {"Si": [2.66, 2.66, 2.67, 2.67, 2.67, 2.67, 2.67, 2.67, 2.67, 2.67], "Mo": [3.19, 3.19, 3.2, 3.2]}, "guest's Bader charge, e": 0.32, "guest's Bader volume, Å³": 11.6, "guest's moment, μB": 0.0, "relaxation volume, Å³": 3.1, "those distances in the perfect crystal, Å": {"Si": [2.6, 2.6, 2.6, 2.6, 2.6, 2.6, 2.6, 2.6, 2.62, 2.62], "Mo": [3.2, 3.2, 3.2, 3.2]}, "guest's distance from the site, Å": 0.0, "largest move of a host atom, Å": 0.07, "strain energy of the fixed cell, eV": 0.0, "atoms around the guest (x y z from it, Å)": "Si 1.65 1.65 -1.29; Si 1.65 1.65 1.29; Si -1.65 1.65 -1.29; Si -1.65 1.65 1.29; Si 1.65 -1.65 -1.29; Si 1.65 -1.65 1.29; Si 0.00 0.00 -2.67; Si 0.00 0.00 2.67; Si -1.65 -1.65 -1.29; Si -1.65 -1.65 1.29; Mo 0.00 3.19 0.00; Mo 3.19 0.00 0.00; Mo -3.20 0.00 0.00; Mo 0.00 -3.20 0.00"}}, "on the Si site": {"solution energy, eV": {"against pure Si": {"r²SCAN": 0.91, "PBEsol": 1.08, "RPBE": 0.94, "optB86b-vdW": 0.88}, "Mo-rich": {"r²SCAN": 0.2, "PBEsol": 0.18, "RPBE": 0.25, "optB86b-vdW": 0.19}, "Si-rich": {"r²SCAN": 0.91, "PBEsol": 1.08, "RPBE": 0.94, "optB86b-vdW": 0.88}}, "agreement": "r²SCAN, PBEsol, RPBE and optB86b-vdW put its value against pure Si from 0.88 to 1.08 eV, a spread of 22% of r²SCAN's value.", "in r²SCAN": {"guest's nearest atoms' distances, Å": {"Si": [2.55, 2.58, 2.58, 2.58, 2.58, 3.17, 3.17, 3.17, 3.17], "Mo": [2.66, 2.68, 2.68, 2.68, 2.68]}, "guest's Bader charge, e": 0.11, "guest's Bader volume, Å³": 11.2, "guest's moment, μB": 0.0, "relaxation volume, Å³": 1.9, "those distances in the perfect crystal, Å": {"Si": [2.58, 2.63, 2.63, 2.63, 2.63, 3.2, 3.2, 3.2, 3.2], "Mo": [2.6, 2.6, 2.6, 2.6, 2.62]}, "guest's distance from the site, Å": 0.03, "largest move of a host atom, Å": 0.07, "strain energy of the fixed cell, eV": 0.0, "atoms around the guest (x y z from it, Å)": "Si 0.00 0.00 -2.55; Si 1.58 1.58 1.30; Si 1.58 -1.58 1.30; Si -1.58 -1.58 1.30; Si -1.58 1.58 1.30; Mo 0.00 0.00 2.66; Mo 1.64 1.64 -1.35; Mo 1.64 -1.64 -1.35; Mo -1.64 -1.64 -1.35; Mo -1.64 1.64 -1.35; Si 3.17 0.00 -0.04; Si -3.17 0.00 -0.04; Si 0.00 -3.17 -0.04; Si 0.00 3.17 -0.04"}}, "added, as an interstitial": {"solution energy, eV": {"r²SCAN": 4.66, "PBEsol": 4.64, "RPBE": 4.69, "optB86b-vdW": 4.51}, "agreement": "r²SCAN, PBEsol, RPBE and optB86b-vdW put it from 4.51 to 4.69 eV, a spread of 4% of r²SCAN's value.", "in r²SCAN": {"form": "The guest lies off the sites, 1.73 Å from the nearest.", "guest's nearest atoms' distances, Å": {"Si": [2.15, 2.15, 2.15, 2.15], "Mo": [2.57, 2.57, 2.57, 2.57]}, "guest's Bader charge, e": -1.28, "guest's Bader volume, Å³": 13.3, "guest's moment, μB": 0.0, "relaxation volume, Å³": 18.9, "atoms around the guest (x y z from it, Å)": "Si 2.02 0.00 -0.72; Si 0.00 -2.02 0.72; Si -2.02 0.00 -0.72; Si 0.00 2.02 0.72; Mo 0.00 -1.65 -1.97; Mo -1.65 0.00 1.97; Mo 0.00 1.65 -1.97; Mo 1.65 0.00 1.97", "strain energy of the fixed cell, eV": 0.1}}}, "notes_on_the_results": {"doubts": ["In r²SCAN the guest and a vacancy on the Si sites still repel by 0.53 eV when 4.53 Å apart. If that comes from the cell's size, that site's solution, binding and activation energies are off by up to as much.", "The route as an interstitial has doubts, which its own record lists.", "The route by Si vacancies has doubts, which its own record lists."]}, "run_times": ["r²SCAN relaxation of the perfect supercell, in our DFT code (192 atoms): 129 s on 16 vCPUs (AMD EPYC).", "r²SCAN single points at the full cutoff, on the fine mesh with a search for lower electronic states, and on the coarse mesh, in our DFT code, 6 runs (192 to 193 atoms): 599 to 2,438 s each on 32 vCPUs (AMD EPYC, Intel Xeon).", "single points in PBEsol, RPBE, optB86b-vdW, in our DFT code, 4 runs (192 to 193 atoms): 216 to 2,156 s each on 8 vCPUs (AMD EPYC, Intel Xeon).", "relaxations of a reference crystal or molecule in each functional, in our DFT code, 8 runs (1 to 8 atoms): 5 to 59 s each on 8 vCPUs (AMD EPYC).", "a search for single sites' forms with the learned potential PET-OMat-S 1.0, which only proposes structures, 2 runs (192 atoms): 46 to 56 s each on 4 vCPUs (AMD EPYC).", "r²SCAN relaxations of one site, in our DFT code, 2 runs (192 atoms): 120 to 141 s each on 8 vCPUs (AMD EPYC).", "a search for forms and paths with the learned potential PET-OMat-S 1.0, which only proposes structures (193 atoms): 821 s on 8 vCPUs (Intel Xeon).", "a stretch of the search for the lowest path, which is many r²SCAN relaxations and elastic bands, in our DFT code, 2 runs (193 atoms): 1,371 to 2,839 s each on 16 vCPUs (AMD EPYC, AMD EPYC 9755)."]}